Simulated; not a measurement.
{"formula": "Hf2GaC", "space_group": "P6_3/mmc", "property": "vacancy", "of": {"defect": "C vacancy", "charge": 0}, "method": {"name": "r²SCAN supercell, relaxed in a fixed cell", "program": "dft", "known_error": "In 25 pure metals the vacancy's energy was 0.3 eV from the measured one on average and up to 1.1 eV off; no alloy or metallic compound was checked, and of magnetic compounds only two oxides, whose O vacancies were 0.3 and 0.9 eV too high."}, "notes": ["It is in a supercell of 72 atoms that repeats every 9.8 Å.", "Its cell was run without spin, so no moment was looked for.", "In the compound the chemical potential of C is at most its element's, and wherever it is lower, the vacancy costs less by as much.", "The values leave out spin–orbit coupling."], "values": {"formation_energy_with_its_atom_put_in_its_element_eV": 3.67, "the_same_with_no_atom_moved_eV": 3.81, "element_as": "graphite (space group P6_3/mmc)", "change_of_net_moment_muB": null}, "structure": {"cell": {"a": 3.279, "c": 13.929}, "sites": [["Hf", "4f", "1/3", "2/3", 0.5894], ["Ga", "2c", "1/3", "2/3", 0.25], ["C", "2a", 0, 0, 0]], "relaxed_in": "r²SCAN", "starting_structure": "a calculated one, made by putting other elements into a structure from the Materials Project or the Crystallography Open Database and relaxing it with the learned potential PET-OMat"}, "ground_state": {"method": "r²SCAN", "program": "dft", "energy_above_hull_meV_per_atom": 20, "magnetic_order": "none"}, "notes_on_the_results": {"notes": ["Relaxing moves the nearest atoms: 6 Hf by 0.05 Å outwards.", "A learned potential (PET-OMat) gave DFT its first guess, and found no other low minimum by pushing the atoms around this vacancy."]}, "run_times": {"this_property": ["The learned potential PET-OMat, relaxations of a supercell with a vacancy (71 atoms, 1 defect position): 29 s on 16 vCPUs (Intel Xeon).", "r²SCAN relaxation in a fixed cell, 2 runs (18 k-points, 4 steps): 1.9 min (72 atoms) and 2.0 min (71 atoms) on 4 vCPUs (Intel Xeon 6975P-C).", "r²SCAN single point, 3 runs: from 6 s (8 atoms, 162 k-points) to 82 s (71 atoms, 18 k-points) on 4 vCPUs, summing to 1.9 min.", "r²SCAN single point (71 atoms, 180 k-points): 92 s on 16 vCPUs (AMD EPYC).", "Together these used 55 vCPU-minutes.", "Its runs, timed or not, include those on the perfect crystal, but not any shared ones behind its element's energy."]}}